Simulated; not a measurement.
{"formula": "YbNi5Si3", "space_group": "Pnma", "property": "Bader charges", "method": {"name": "r²SCAN, with Bader's analysis of the density", "program": "our DFT code", "known_error": "In our tests on over 100 crystals, our DFT code's and VASP's mean charges of an element differed by 0.01 e in the median, and by about 0.3 e at most, in perchlorates, where our DFT code's match a calculation with all the electrons."}, "notes": ["Sites are numbered by element in the order of the structure's list, and are given only where an element's atoms differ by 0.05 e or more.", "A Bader charge is not an oxidation state: in a salt it's usually smaller, and in an alloy it also counts how the atoms share the space.", "Our own script averages the atoms' charges, and gives any maximum of the density on a bond between two like atoms of a non-metal or metalloid to those atoms.", "Electrons between the atoms, as in an electride, count as an atom's unless the density has a maximum there.", "The values leave out spin–orbit coupling.", "The remaining notes are on the crystal's structure and ground state.", "r²SCAN binds trivalent Yb too weakly, by about 0.6 eV for each Yb atom beyond its usual error, and divalent YbCl₂ by 0.4, in our tests against measurement. It also puts Yb's filled 4f levels too high, which narrows the gap of a compound of divalent Yb or closes it."], "caution": "The crystal's structure or ground state is in some doubt; see the notes after the results.", "structure": {"cell": {"a": 18.509, "b": 3.72, "c": 6.623}, "sites": [["Yb", "4c", 0.143, 0.25, 0.1237], ["Ni", "4c", 0.014, 0.25, 0.3834], ["Ni", "4c", 0.1156, 0.25, 0.6412], ["Ni", "4c", 0.294, 0.25, 0.9363], ["Ni", "4c", 0.2998, 0.25, 0.3176], ["Ni", "4c", 0.4953, 0.25, 0.6331], ["Si", "4c", 0.2387, 0.25, 0.6266], ["Si", "4c", 0.4146, 0.25, 0.916], ["Si", "4c", 0.4252, 0.25, 0.3464]], "relaxed_in": "r²SCAN", "starting_structure": "a calculated one from the Materials Project"}, "values": {"mean_charges_e": {"Yb": 1.48, "Ni": -0.4, "Si": 0.17}, "charges_of_unlike_sites_e": {"Ni1": -0.5, "Ni2": -0.21, "Ni3": -0.54, "Ni4": -0.41, "Ni5": -0.33, "Si1": 0.14, "Si2": 0.22, "Si3": 0.15}, "mean_basin_volumes_Å3": {"Yb": 13.8, "Ni": 12.4, "Si": 12.7}}, "ground_state": {"method": "r²SCAN", "program": "our DFT code", "energy_above_hull_meV_per_atom": 0, "magnetic_order": "antiferromagnetic", "kind_of_order_is_decided_in_this_method": false}, "notes_on_the_results": {"notes": ["The remaining notes are on the crystal's structure and ground state.", "The magnetic order is undecided, since the lowest states are too close to rank with confidence. DFT often gives a metal weak moments that the real one lacks, so this one's may not be real.", "Spin–orbit coupling takes the ground state's density of states at the Fermi level from 0.80 to 1.11 per eV per atom. So large a change may come from a sharp peak, and is then unreliable.", "Spin–orbit coupling takes the ground state's largest spin moment from 0.34 to 0.16 μB."]}, "run_times": {"this_property": ["Our DFT code, r²SCAN single point with Bader charges (72 atoms, 100 k-points, spin-polarised): 1.8 h on 16 vCPUs (Intel Xeon)."]}}